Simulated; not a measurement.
{"formula": "Pd5Au2In", "space_group": "I4/mmm", "property": "relaxed structure and formation energy", "method": {"name": "r²SCAN", "program": "dft", "known_error": "On alloys and other crystals with few anions or none in our tests, it missed measured formation enthalpies by 0.05 eV per atom and volumes by 1.5% on average. Its competing phases and elements may have used any of our builds. Put on one zero, their energies agreed within 0.13 meV per atom in nine of ten, but about one magnetic run in fifty ended in another state."}, "notes": ["A learned potential took the relaxation's first steps, and DFT finished it. No distortion of lower symmetry was looked for, except any that an order of spins or orbitals brings, so the crystal may be unstable against one.", "The values with spin–orbit coupling rest on a further run, with no atom moved. All the others leave it out.", "The hull is built from a list of measured and predicted phases of these elements, in the same method. Most of those were relaxed by a learned potential and then loosely by DFT, which in a few left the potential's cell as it was.", "In our tests the cohesive energies of 22 transition metals missed by 0.4 eV per atom on average, and a compound carries its elements' errors in proportion.", "The states at the Fermi level are averaged over about 0.1 eV.", "A label such as Pd1 counts that element's sites, in the structure's order.", "The formation energy is relative to fcc Pd (ferromagnetic in r²SCAN, unlike the real metal; the moments lower that metal by about 10 meV per Pd atom), fcc Au and tetragonal In.", "Our list of phases has no other structure of this formula, so none was compared."], "values": {"formation_energy_eV_per_atom": -0.305, "energy_above_hull_meV_per_atom": 2, "cohesive_energy_eV_per_atom": 4.02, "band_gap_eV": 0.0, "states_at_fermi_level_per_eV_per_atom": 0.51, "unenhanced_sommerfeld_coefficient_mJ_per_K2_per_mol_of_atoms": 1.21, "density_g_per_cm3": 13.47, "volume_Å3_per_atom": 16.04, "magnetic_order": "none", "formation_energy_with_spin_orbit_eV_per_atom": -0.309, "band_gap_with_spin_orbit_eV": 0.0, "states_at_fermi_level_with_spin_orbit_per_eV_per_atom": 0.5, "dimensions_of_bonding": 3, "is_polar": false, "nearest_neighbours_Å": {"Pd–In": 2.8, "Pd–Pd": 2.8, "Pd–Au": 2.84}, "neighbours": {"Pd1": "8 Pd at 2.80 Å and 4 In at 2.84 Å [cuboctahedron]", "Pd2": "6 Pd (2 at 2.80 and 4 at 2.84 Å), 2 In at 2.80 Å and 4 Au (2 at 2.84 and 2 at 2.85 Å) [cuboctahedron]", "Au": "8 Pd (4 at 2.84 and 4 at 2.85 Å) and 4 Au at 2.84 Å [cuboctahedron]", "In": "12 Pd (8 at 2.80 and 4 at 2.84 Å) [cuboctahedron]"}, "shortest_distances_of_other_pairs_Å": {"Au–In": 3.96}, "lowest_mixture_of_other_formulas": [{"formula": "PdAu", "space_group": "I4_1/amd", "share_of_atoms": 0.5, "formation_energy_eV_per_atom": -0.111, "structure_is_from": "our own calculations"}, {"formula": "Pd3In", "space_group": "I4/mmm", "share_of_atoms": 0.5, "formation_energy_eV_per_atom": -0.503, "structure_is_from": "the Materials Project"}], "energy_above_that_mixture_meV_per_atom": 2}, "structure": {"cell": {"a": 4.023, "c": 15.865}, "sites": [["Pd", "2a", 0, 0, 0], ["Pd", "8g", 0, 0.5, 0.123], ["Au", "4e", 0, 0, 0.2502], ["In", "2b", 0, 0, 0.5]], "relaxed_in": "r²SCAN", "before_relaxation": {"source": "a calculated one from the Alexandria database", "space_group": "I4/mmm", "cell": {"a": 4.095, "c": 15.778}, "sites": [["Pd", "2a", 0, 0, 0], ["Pd", "8g", 0, 0.5, 0.1229], ["Au", "4e", 0, 0, 0.25], ["In", "2b", 0, 0, 0.5]]}}, "notes_on_the_results": {"notes": ["The relaxed crystal is itself among the listed phases, one from Alexandria.", "No lower state came from starting with parallel spins. The first, coarse run had moments, which died in the relaxation."]}, "run_times": {"relaxation_and_ground_state": ["The learned potential PET-MAD, first guess at the structure, which DFT may not use (8 atoms): 12 s on 4 vCPUs (Intel Xeon).", "r²SCAN single point, 5 runs (8 atoms): from 6 s (243 k-points, light settings) to 15 s (800 k-points) on 4 vCPUs (AMD EPYC), summing to 52 s.", "r²SCAN relaxation, 2 runs (8 atoms, 400 k-points, spin-polarised, 6 steps): 13 to 16 s each on 16 vCPUs (AMD EPYC).", "r²SCAN single point with band energies (8 atoms, 400 k-points, bands at 172 k-points): 22 s on 4 vCPUs (AMD EPYC).", "r²SCAN single point with density of states (8 atoms, 147 k-points, 1,176-point k-mesh for the density of states): 16 s on 4 vCPUs (AMD EPYC).", "r²SCAN+SOC single point with density of states (8 atoms, 147 k-points, 1,176-point k-mesh for the density of states): 19 s on 16 vCPUs (AMD EPYC).", "Together these used 20 vCPU-minutes."]}}